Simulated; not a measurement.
{"what": "The passage of one F atom through graphene with a four-atom hole (one C and its three neighbours) whose 6 rim atoms each carry one H.", "series": ["Non-metal atoms through graphene with a four-atom hole (one C and its three neighbours) whose 6 rim atoms each carry one H (the atom changes)", "F atoms through openings in graphene (the opening changes)"], "method": "Plane-wave PAW DFT in VASP 6.6.1, with Gaussian smearing of 0.05 eV, and a correction of the energy for the cell's dipole. Structures, and every value that names no other method, are from r²SCAN+rVV10 on a shifted 2×2 k-mesh, at its own lattice constant. Structures, paths and vibrations are on quicker settings (450 eV, coarser grids and softer datasets), and the values under energies are single points at 500 eV. At each minimum and top the next lower total moment was tried too. So was the next higher, if the free guest and the empty sheet have that much, if moments were opposed, or if the gap for turning a spin was under 1.2 eV. Where a low-lying state had two or more unpaired electrons on separate atoms, one start with those opposed was tried as well. The values of HSE06+D3(BJ), rev-vdW-DF2, RPBE+D3(0) are single points at those structures, from r²SCAN+rVV10's lowest spin state and any of another total within 0.4 eV, and not their own minima or saddles. D3 is added by the library dftd3, with no three-body term. Each value under energies includes the change that r²SCAN+rVV10 gave on a shifted 4×4 k-mesh. The periodic cell is neutral, with one guest, and the sheet free-standing, with no substrate or field. Spin is collinear, with no spin–orbit coupling. Energies are static, with no zero-point or thermal terms, except where they say so.", "search": "The learned potential PET-MAD-S 1.6 proposed the structures: it dropped the atom on up to ten spots of each face (or of one, where they're alike) and put it at 16 random places in the sheet, all within 3.1 Å of the defect's middle, and relaxed 3 ways through, of which 2 had their minima relaxed in DFT. The minima and tops given here were then relaxed in r²SCAN+rVV10, with every atom free and the cell fixed, by our own optimiser. A hop's images were roughly relaxed across it, each with a spring to its proposed place, and its saddle was then converged with no spring. A saddle's order was tested only in the guest's own vibrations. The atom was also dropped into the widest channel in r²SCAN+rVV10 itself, and straight over the potential's best landing if that lay within the sheet and no other drop had reached it. The potential disfavours an unbonded atom, so DFT also tried it in the widest straight channel, which promised no lower way. The path is the lowest over all those hops, which may be joined through copies by symmetry. Hops that looked far lower than the highest weren't climbed. No path was tried on which the atom stays behind in place of one of the sheet's, or carries one away, so a lower route may exist.", "lab_check": "This kind missed its only measured barrier: r²SCAN+rVV10 gives 4.2 eV for H through flat graphene, four times the 1.0 eV that one lab infers for it (Sun et al., arXiv:1912.09220), perhaps of another process. H's binding to graphene is within 3% of a value inferred from its lifetime on graphite, and Si's bond in graphene's vacancy within 4% of its imaged length. Six of seven observed sites or moments are right. The exception is H on h-BN, which is seen on B in a thin film, and here rests unbonded. Nothing is checked for the chalcogenides, or for a barrier at a defect.", "known_errors": "The search can miss a lower path or minimum. Two random cases that were searched again, harder and from another seed, gave the same within 1 meV, which is too few to say how often. The cell's size is still untested for atoms. The other functionals are at the main one's lattice constant, so part of their spread is strain. In graphene and h-BN, RPBE gains about 0.8 eV for each Å by which the sheet's bonds lengthen in all, which can be most of a low barrier, and rev-vdW-DF2 a third of that. ", "definitions": "A minimum counts if the guest has pulled none of the sheet's atoms from its place and lies within 3.9 Å of the defect's axis, or else only where no other was found. A landing is the lowest such one that an atom dropped from that side relaxed into, which can lie within the sheet, or any lower one on the paths at over 0.5 Å from the middle on that side, if the way from there has the same top. A barrier is the path's top over that landing, so it leaves out the energy to get away again afterwards. The binding energy is the free atom's and the empty sheet's, less that of the deepest minimum that counts, which needn't lie on the path. A height is over the sheet's middle plane, as that lies about the atom. ", "empty_sheet": {"cell": "C68H6", "lattice_constant_A": 2.456, "faces_are_alike": true, "widest_straight_channel_radius_to_the_nuclei_A": 1.65, "buckling_A": 1.88, "cell_moment_muB": {"r²SCAN+rVV10": 2.0, "HSE06+D3(BJ)": 2.0, "rev-vdW-DF2": 2.0, "RPBE+D3(0)": 2.0}, "about": "It was relaxed from the lowest form that an earlier search, in our DFT code, had found from starts near the plain cut. One whose atoms have hopped to other sites could be lower.", "largest_move_as_the_opening_relaxed_A": 1.59}, "free_atom_moment_muB": {"r²SCAN+rVV10": 1.0, "HSE06+D3(BJ)": 1.0, "rev-vdW-DF2": 1.0, "RPBE+D3(0)": 1.0}, "outcome": "In r²SCAN+rVV10 the top lies 2.3 eV under the free atom, so the barrier and any rate are only those of moving between two bound sites, and not of getting free. In r²SCAN+rVV10 the opening holds the atom 1.6 eV more tightly than the perfect sheet's face does, so getting away costs more than passing.", "energies": {"barrier_from_above_eV": {"r²SCAN+rVV10": 0.71, "HSE06+D3(BJ)": 0.89, "rev-vdW-DF2": 0.68, "RPBE+D3(0)": 0.64}, "binding_energy_eV": {"r²SCAN+rVV10": 3.09, "HSE06+D3(BJ)": 3.02, "rev-vdW-DF2": 3.47, "RPBE+D3(0)": 3.12}, "top_over_the_free_atom_eV": {"r²SCAN+rVV10": -2.26, "HSE06+D3(BJ)": -1.98, "rev-vdW-DF2": -2.62, "RPBE+D3(0)": -2.26}, "top_over_the_deepest_minimum_eV": {"r²SCAN+rVV10": 0.83, "HSE06+D3(BJ)": 1.03, "rev-vdW-DF2": 0.85, "RPBE+D3(0)": 0.86}, "deepest_minimum_over_half_a_molecule_of_F₂_eV": {"r²SCAN+rVV10": -2.24, "HSE06+D3(BJ)": -2.26, "rev-vdW-DF2": -2.29, "RPBE+D3(0)": -2.15}, "top_over_half_a_molecule_of_F₂_eV": {"r²SCAN+rVV10": -1.42, "HSE06+D3(BJ)": -1.23, "rev-vdW-DF2": -1.44, "RPBE+D3(0)": -1.29}, "deepest_minimum_over_an_adatom_on_the_perfect_sheet_eV": {"r²SCAN+rVV10": -1.57, "HSE06+D3(BJ)": -1.78, "rev-vdW-DF2": -1.58, "RPBE+D3(0)": -1.59}, "top_over_an_adatom_on_the_perfect_sheet_eV": {"r²SCAN+rVV10": -0.74, "HSE06+D3(BJ)": -0.74, "rev-vdW-DF2": -0.73, "RPBE+D3(0)": -0.73}}, "agreement": {"barrier_from_above": "The 4 functionals span 0.25 eV (35% of r²SCAN+rVV10's value), and agree on the sign.", "binding_energy": "The 4 functionals span 0.45 eV (15% of r²SCAN+rVV10's value), and agree on the sign.", "top_over_the_free_atom": "The 4 functionals span 0.64 eV (28% of r²SCAN+rVV10's value), and agree on the sign."}, "the_guest's_vibrations_per_cm": {"about": "Harmonic, and negative where imaginary. The sheet is held still, so the top's lowest, which is taken as the one along the path, can be real. Those under about 100, or 200 for H, are within the noise.", "at_the_landing_from_above": [250, 320, 582], "at_the_top": [-92, 248, 325]}, "what_zero_point_energy_would_add_to_the_barrier_eV": -0.04, "rates": {"about": "Passages a second of an atom at the upper landing, by harmonic transition-state theory with no tunnelling: the prefactor times exp(−barrier/kT). The prefactor has only the guest's own vibrations and zero-point energy, with the sheet held still and soft or imaginary modes taken as at least 50 cm⁻¹, so it's rough, by a factor of ten or more. It leaves out getting away on the far side, and the atom's leaving, pairing or etching the sheet by easier ways.", "at_25_C": {"log10_of_the_prefactor_per_s": 13.4, "log10_of_the_rate_per_s": {"r²SCAN+rVV10": 1.4, "HSE06+D3(BJ)": -1.7, "rev-vdW-DF2": 1.9, "RPBE+D3(0)": 2.6}, "spread_in_decades": 4.2}, "at_400_C": {"log10_of_the_prefactor_per_s": 13.3, "log10_of_the_rate_per_s": {"r²SCAN+rVV10": 7.9, "HSE06+D3(BJ)": 6.6, "rev-vdW-DF2": 8.2, "RPBE+D3(0)": 8.5}, "spread_in_decades": 1.9}}, "landing_from_above": {"height_A": 1.06, "nearest_neighbours_A": {"C": [1.45]}, "moment_in_the_guest's_paw_sphere_muB": 0.0, "guest_bader_charge_e": -0.64, "largest_move_of_a_sheet_atom_A": 1.6, "cell_moment_muB": {"r²SCAN+rVV10": 1.0, "HSE06+D3(BJ)": 1.0, "rev-vdW-DF2": 1.0, "RPBE+D3(0)": 1.0}}, "deepest_minimum": {"height_A": -1.95, "nearest_neighbours_A": {"C": [1.45]}, "moment_in_the_guest's_paw_sphere_muB": 0.01, "guest_bader_charge_e": -0.62, "largest_move_of_a_sheet_atom_A": 0.38, "cell_moment_muB": {"r²SCAN+rVV10": 1.0, "HSE06+D3(BJ)": 1.0, "rev-vdW-DF2": 1.0, "RPBE+D3(0)": 1.0}}, "top_of_the_path": {"height_A": -0.01, "nearest_neighbours_A": {"H": [1.69, 1.69, 1.89, 1.89]}, "moment_in_the_guest's_paw_sphere_muB": 0.0, "guest_bader_charge_e": -0.81, "largest_move_of_a_sheet_atom_A": 0.07, "cell_moment_muB": {"r²SCAN+rVV10": 1.0, "HSE06+D3(BJ)": 1.0, "rev-vdW-DF2": 1.0, "RPBE+D3(0)": 1.0}, "energy_of_deforming_the_sheet_alone_eV": 0.06}, "held_in_the_widest_channel": {"about": "In r²SCAN+rVV10 on the quicker settings, with the atom held at the height at which that is narrowest, and all else roughly relaxed on a spring. It needn't be a minimum or a saddle.", "over_the_free_atom_eV": -2.39}, "path": {"about": "From above to below, in r²SCAN+rVV10 on the quicker settings and the coarser mesh. Energies count from the landing from above, and the images' include the smearing's entropy. Images are only roughly relaxed, on springs, and can lie a few per cent over a saddle. Of two humps in a hop that mirror each other only one was climbed.", "steps": [{"minimum_eV": 0.0, "height_A": 1.06, "nearest_neighbours_A": {"C": [1.45]}}, {"hop": "climbed", "top_eV": 0.64, "images_height_A": [1.06, 1.2, 1.56, 1.43, 1.25], "images_eV": [0.0, 0.22, 0.64, 0.54, 0.48], "images_cell_moment_muB": [1.0, 1.0, 1.0, 1.0, 1.0]}, {"minimum_eV": 0.49, "height_A": 1.25, "nearest_neighbours_A": {"H": [1.62, 1.73]}}, {"hop": "climbed", "top_eV": 0.68, "images_height_A": [1.25, 0.75, -0.01, -0.75, -1.25], "images_eV": [0.48, 0.55, 0.67, 0.55, 0.48], "images_cell_moment_muB": [1.0, 1.0, 1.0, 1.0, 1.0]}, {"minimum_eV": 0.49, "height_A": -1.25, "nearest_neighbours_A": {"H": [1.62, 1.73]}}, {"hop": "a copy of another by symmetry", "top_eV": 0.64, "images_height_A": [-1.25, -1.43, -1.56, -1.2, -1.06], "images_eV": [0.48, 0.54, 0.64, 0.22, 0.0], "images_cell_moment_muB": [1.0, 1.0, 1.0, 1.0, 1.0]}, {"minimum_eV": 0.0, "height_A": -1.06, "nearest_neighbours_A": {"C": [1.45]}}], "crosses_this_far_from_the_axis_A": 0.1}, "structures": {"about": "Cartesian positions in Å, from r²SCAN+rVV10, of the guest and then of 24 of the sheet's atoms about its way.", "cell": [[14.737, 0.0, 0.0], [-7.368, 12.762, 0.0], [0.0, 0.0, 14.0]], "empty": ["C -1.37 2.21 0.94", "C -1.26 3.56 0.55", "C 1.23 -2.29 -0.94", "C 2.45 -2.87 -0.55", "C 2.52 0.05 -0.02", "C 3.68 -0.70 -0.20", "C 1.30 2.15 0.02", "C 2.51 1.45 0.00", "C 1.24 3.54 0.20", "C -3.67 -0.69 0.26", "C -3.65 -2.11 0.00", "C -2.43 -2.83 -0.26", "C -2.55 0.05 0.68", "C -3.72 2.15 0.34", "C -2.54 1.46 0.69", "C 0.00 -4.30 -0.34", "C -1.23 -2.23 -0.68", "C -0.01 -2.93 -0.69", "H -1.23 -1.19 -0.97", "H -1.64 -0.48 0.97", "H -0.53 1.70 1.39", "H 0.41 1.59 -0.17", "H 1.58 -0.44 0.17", "H 1.21 -1.31 -1.39"], "landing_from_above": ["F 1.10 -1.14 0.58", "C -1.29 2.17 0.64", "C -1.23 3.52 0.28", "C 1.15 -2.15 -0.46", "C 2.47 -2.85 -0.38", "C 2.64 0.15 -0.96", "C 3.72 -0.66 -0.60", "C 1.35 2.22 -0.66", "C 2.57 1.52 -0.66", "C 1.25 3.53 -0.20", "C -3.69 -0.69 0.46", "C -3.69 -2.13 0.27", "C -2.48 -2.86 0.08", "C -2.55 0.05 0.78", "C -3.72 2.15 0.38", "C -2.50 1.45 0.64", "C -0.02 -4.30 0.00", "C -1.26 -2.25 -0.29", "C -0.08 -2.94 -0.26", "H -1.25 -1.22 -0.61", "H -1.64 -0.44 1.11", "H -0.39 1.63 0.88", "H 0.46 1.70 -1.00", "H 1.76 -0.25 -1.41", "H 1.04 -1.63 -1.40"], "deepest_minimum": ["F -1.56 -2.53 -2.46", "C -1.38 2.20 0.93", "C -1.26 3.55 0.56", "C 1.22 -2.27 -0.86", "C 2.46 -2.86 -0.48", "C 2.53 0.05 0.07", "C 3.69 -0.69 -0.12", "C 1.31 2.15 0.07", "C 2.51 1.45 0.06", "C 1.24 3.54 0.23", "C -3.66 -0.68 0.21", "C -3.64 -2.12 -0.03", "C -2.47 -2.84 -0.33", "C -2.54 0.04 0.63", "C -3.72 2.15 0.30", "C -2.54 1.45 0.66", "C 0.00 -4.29 -0.40", "C -1.28 -2.26 -1.06", "C 0.02 -2.93 -0.74", "H -1.22 -1.18 -1.01", "H -1.64 -0.49 0.92", "H -0.55 1.69 1.39", "H 0.42 1.58 -0.12", "H 1.59 -0.44 0.30", "H 1.21 -1.28 -1.29"], "top_of_the_path": ["F -0.10 -0.05 -0.01", "C -1.37 2.19 0.93", "C -1.26 3.54 0.55", "C 1.22 -2.29 -0.94", "C 2.44 -2.86 -0.55", "C 2.53 0.05 -0.03", "C 3.69 -0.69 -0.22", "C 1.31 2.17 0.02", "C 2.52 1.46 0.00", "C 1.25 3.54 0.22", "C -3.67 -0.69 0.26", "C -3.65 -2.11 0.00", "C -2.43 -2.84 -0.26", "C -2.57 0.04 0.72", "C -3.72 2.15 0.34", "C -2.55 1.45 0.71", "C 0.00 -4.30 -0.35", "C -1.25 -2.24 -0.72", "C -0.02 -2.93 -0.71", "H -1.23 -1.20 -0.99", "H -1.65 -0.47 0.99", "H -0.53 1.66 1.34", "H 0.44 1.54 -0.18", "H 1.55 -0.38 0.15", "H 1.17 -1.29 -1.35"]}, "run_times": ["r²SCAN+rVV10 relaxations of the perfect sheet's unit in VASP, at eight lattice constants (2 atoms): 292 s on 8 vCPUs (AMD EPYC).", "r²SCAN+rVV10 relaxation in VASP, with any trials of other spin states, 7 runs (74 to 75 atoms): 2,879 to 5,790 s each on 16 vCPUs (AMD EPYC, Intel Xeon).", "a search for resting places and paths, by the learned potential PET-MAD-S 1.6 (75 atoms): 325 s on 8 vCPUs (Intel Xeon).", "r²SCAN+rVV10 relaxation of one image across its path, in VASP, 14 runs (75 atoms): 1,081 to 5,026 s each on 16 vCPUs (AMD EPYC, Intel Xeon).", "r²SCAN+rVV10 search for a saddle in VASP, with the guest's vibrations and any trials of other spin states there, 4 runs (75 atoms): 2,473 to 8,955 s each on 16 vCPUs (AMD EPYC).", "single points in VASP, with any trials of other spin states, by r²SCAN+rVV10, rev-vdW-DF2, RPBE+D3(0), 4 runs (74 to 75 atoms): 7,992 to 9,066 s each on 16 vCPUs (AMD EPYC, Intel Xeon).", "single points in VASP, with any trials of other spin states, by r²SCAN+rVV10, HSE06+D3(BJ), 4 runs (74 to 75 atoms): 4,266 to 9,113 s each on 32 vCPUs (AMD EPYC).", "single points in VASP, with any trials of other spin states, by r²SCAN+rVV10 (74 atoms): 3,957 s on 16 vCPUs (AMD EPYC).", "the guest's vibrations by finite differences, in r²SCAN+rVV10, in VASP (75 atoms): 1,942 s on 16 vCPUs (AMD EPYC).", "single points in VASP, with any trials of other spin states, by r²SCAN+rVV10, rev-vdW-DF2, RPBE+D3(0), 2 runs (1 to 2 atoms): 195 to 366 s each on 8 vCPUs (AMD EPYC).", "single points in VASP, with any trials of other spin states, by r²SCAN+rVV10, HSE06+D3(BJ), 2 runs (1 to 2 atoms): 161 to 342 s each on 8 vCPUs (AMD EPYC).", "single points in VASP, with any trials of other spin states, by r²SCAN+rVV10 (1 atoms): 207 s on 8 vCPUs (AMD EPYC).", "r²SCAN+rVV10 relaxation in VASP, with any trials of other spin states (2 atoms): 161 s on 8 vCPUs (Intel Xeon)."]}